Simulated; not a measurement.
{"formula": "NaIn(TeO3)2", "space_group": "Pbca", "property": "the gap and the moments in a hybrid functional", "method": {"name": "a hybrid functional, starting from the crystal as relaxed in r²SCAN", "program": "dft", "settings": {"hybrid": "PBE0"}, "run_in": "PBE0", "as_run": ["The DFT code calculated the crystal as relaxed in r²SCAN, with no atom moved, in PBE0, which has 25% exact exchange at every range, with the rest of exchange and correlation from PBE."], "in_general": "Bands and any moments are made self-consistent in the hybrid from the ground state's magnetic order, with atoms held and without spin–orbit coupling. The less a crystal screens, the more exact exchange it needs. In our tests against 125 nonmagnetic solids' measured gaps, HSE06 was mostly nearer where PBE0 gave under 5 eV, which averaged 0.5 too wide. PBE0 was nearer above. Beyond 6.5 eV both fell short. The DFT code gives the levels and the moments, and our own scripts find the band edges among them."}, "notes": ["The DFT code calculated the crystal as relaxed in r²SCAN, with no atom moved, in PBE0, which has 25% exact exchange at every range, with the rest of exchange and correlation from PBE."], "structure": {"cell": {"a": 8.314, "b": 13.644, "c": 10.667}, "sites": [["Na", "8c", 0.1072, 0.1423, 0.2675], ["In", "8c", 0.2055, 0.0136, 0.0031], ["Te", "8c", 0.0305, 0.0813, 0.7183], ["Te", "8c", 0.1529, 0.745, 0.0176], ["O", "8c", 0.001, 0.5134, 0.6269], ["O", "8c", 0.0989, 0.7329, 0.6837], ["O", "8c", 0.1047, 0.5325, 0.1338], ["O", "8c", 0.1594, 0.1683, 0.0463], ["O", "8c", 0.1839, 0.5555, 0.8304], ["O", "8c", 0.236, 0.1385, 0.4757]], "relaxed_in": "r²SCAN", "starting_structure": "a measured one from the Crystallography Open Database"}, "values": {"band_gap_by_PBE0_in_eV": 5.07}, "notes_on_the_results": {"notes": ["Band gap (PBE0): 5.07 eV, direct, at Γ. r²SCAN's own gap is 3.55 eV, and direct."]}, "run_times": {"this_calculation": ["PBE0 single point with band energies (80 atoms, 4 k-points, bands at 6 k-points): 87 s on 32 vCPUs (AMD EPYC)."]}}